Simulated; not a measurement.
{"formula": "Mg2AgIn", "space_group": "I4/mmm", "property": "electric field gradients and quadrupole couplings", "method": {"name": "r²SCAN", "program": "dft", "known_error": "In our tests on 74 crystals, 83 quadrupole couplings of various elements lay typically 10% from the measured ones, and within 25% four times in five, though small ones can be far off."}, "notes": ["The gradients are for atoms at rest. Vzz is the tensor's principal value of largest size. A coupling is the size of eQVzz/h, for the isotope's tabulated quadrupole moment Q (Stone, IAEA, INDC(NDS)-0833, 2021).", "Spin–orbit coupling is left out, which can move the gradients at and beside In. In our tests it moved some heavy elements' by next to nothing, and Bi's in Bi₂Se₃ by over half."], "caution": "Some of these results are doubtful; see the notes after them.", "values": {"sites": {"Mg": {"Vzz_1e21_V_per_m2": 0.25, "asymmetry": 0.0, "isotope": "25Mg", "quadrupole_coupling_size_MHz": 1.2, "highest_NQR_line_MHz": 0.36}, "Ag": {"Vzz_1e21_V_per_m2": 2.18, "asymmetry": 0.0}, "In": {"Vzz_1e21_V_per_m2": -1.99, "asymmetry": 0.0, "Vzz_axis": "along c", "isotope": "115In", "quadrupole_coupling_size_MHz": 37.1, "highest_NQR_line_MHz": 6.18}}}, "structure": {"cell": {"a": 4.49, "c": 8.022}, "sites": [["Mg", "4d", 0, 0.5, 0.25], ["Ag", "2a", 0, 0, 0], ["In", "2b", 0, 0, 0.5]], "relaxed_in": "r²SCAN", "starting_structure": "a calculated one from the Alexandria database"}, "ground_state": {"method": "r²SCAN", "program": "dft", "energy_above_hull_meV_per_atom": 36, "magnetic_order": "none"}, "notes_on_the_results": {"notes": ["By Löwdin's projections, In's p orbital along the axis of Vzz holds 1.24 electrons, and the two across it 1.14 each on average. These counts move charge from anions to cations, so they compare only between sites with like neighbours, and to about 0.03 electron. In our tests an imbalance of under 0.2 electron followed the gradient poorly.", "At Mg and Ag, a coarser mesh of k-points may change the gradient by up to a quarter, or by 0.04 × 10²¹ V/m² where it is small.", "The remaining notes are on the crystal's structure and ground state.", "Another structure of this formula, one from Alexandria in space group P4/mmm, lies 20 meV per atom below the crystal."]}, "run_times": {"this_property": ["r²SCAN single point with electric field gradients (4 atoms, 12,800 k-points): 17 s on 16 vCPUs (Intel Xeon).", "r²SCAN single point with electric field gradients (4 atoms, 5,488 k-points): 31 s on 4 vCPUs (Intel Xeon).", "r²SCAN single point (4 atoms, 2,400 k-points): 20 s on 4 vCPUs (Intel Xeon).", "Together these used 7.9 vCPU-minutes."]}}